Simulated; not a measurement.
{"what": "The least recoil energy that knocks Mo off a surface, as in sputtering and in the ion step of plasma atomic layer etching", "surface": "bare Mo(110), then modified (added N: 1 in the cell, or 1.2 per nm²)", "kick": "It's given to the Mo atom, along the outward normal.", "series": "Other records change the material, its ending, the modifier, its coverage, the kicked atoms or the angle.", "method": "Born–Oppenheimer molecular dynamics in plane-wave PAW DFT, with r²SCAN in VASP, a cutoff of 400 eV and no dipole correction. It has a shifted 2×2 mesh, Gaussian smearing of 0.2 eV, whose free energy it follows, and the PAW files Mo and N.", "search": "The kicked atoms are given one common velocity, and the rest start still, at 0 K. Velocity Verlet moves them on VASP's forces, with no thermostat and a time step that keeps each move under about 0.1 Å. As bonds stretch, the electrons are solved again from spin-polarised starts, and a lower state is taken. A trial near the threshold then goes back to about where that state became the lower. The energy that it still gains is added to the outward motion of the kicked atoms and their ligands. A trial ends once the leading atom has turned back, or has come clear, with whatever it carries, by 2.5 Å more than the covalent radii's sum and at least 4 Å, or by 0.8 Å less once it's over the whole slab and pulled by under 0.2 eV/Å. One that does neither in 1.6 ps or 700 steps, or that nears the slab's next image, counts as not leaving. One that is clear counts as leaving if it has energy to spare. That is its kinetic energy along the normal, less the binding that remains and the numerical drift of the total energy, of which a hot molecule, or one with atoms that weren't kicked, is charged only its rise's share. The binding comes from the slab and the fragment calculated apart, each neutral and as it stands. Kicks are tried until one that takes it off and one that doesn't lie within 6%. That assumes that a stronger kick never does less, which can fail where the atom runs into others or can take them with it. Where that seemed likely, a weaker kick was tried too.", "limits": "This is one site and one direction, and counts only the first flight. What leaves is taken to be neutral, and the electrons stay in their lowest state that was found. Their total spin is free to change, which a real flight may be too quick for, and would then cost more. There are no vibrations, which would spread the threshold, and no spin–orbit coupling, which would lower it for a heavy open-shell atom. It isn't the ion energy at which sputtering begins, since an ion passes on only part of its energy, and that has to be turned outwards.", "check_against_measurements": "Three thresholds in r²SCAN were checked against electron-beam damage. A threshold's largest part is the energy to free an atom, which was checked by 24 elements' cohesive energies, without zero-point or spin–orbit terms. In r²SCAN those are a mean of 0.36 eV (6%) off, and the differences between elements 0.51 eV (25%), of which 94% have the right sign. The three thresholds meet the marks that were set beforehand, but those differences miss theirs, of 20%, so a comparison between elemental solids is rough. Mo's own cohesive energy is 5.70 eV, 16.5% under the measured one (Kittel, 2005). Its bonds to other elements weren't checked.", "slab": "Mo₆₀N, over 84 Å². The slab was cut from the bulk crystal, with 5 atomic layers. The lowest 2 are held at the bulk's places. The modified layer is the lowest, in r²SCAN+rVV10 in our DFT code, of those that learned potentials proposed after 5,915 trial structures. A plasma leaves a layer that is less ordered, and often thicker. Its lattice is r²SCAN+rVV10's, from our DFT code. Its free atoms were relaxed in r²SCAN in VASP, to a largest force of 0.04 eV/Å.", "threshold_in_r²SCAN": {"eV": 9.39, "between_eV": [9.14, 9.643], "found": "as the middle of those two kicks, to within 2.7%", "the_Mo_leaves_just_above_it_as": "Mo", "ratio_to_the_frozen_removal_energy": 1.31}, "the_kicked_atoms": {"about": "In r²SCAN, before the kick. Bonds are judged by distance, up to 1.25 times the covalent radii's sum, but none is counted between a compound's cations, and only one for an H on a non-metal. Bader's charges scatter by about 0.1 e between like atoms.", "kicked_mass_Da": 96.0, "depth_of_the_Mo_under_the_highest_atom_Å": 1.1, "bonds_to_the_rest_Å": {"Mo–Mo": [2.67, 2.67, 2.7, 2.7, 2.75, 2.75, 3.09, 3.14, 3.14, 3.14], "Mo–N": [2.48]}, "in_the_way": "Going straight, a kicked Mo would pass 2.22 Å from N 60. They're 2.48 Å apart at rest, and their covalent radii sum to 2.25.", "Bader_charges_e": {"the_kicked_Mo": 0.14, "mean_of_the_atoms_that_hold_it": {"Mo": 0.06, "N": -1.14}}}, "frozen_removal_energy": {"about": "The energy to take the kicked atoms far away with every atom frozen, theirs and the slab's, as single points on the r²SCAN structure. The slab and the free atoms are each neutral, and each the lowest that a few starting spins led to. The other methods start from r²SCAN's electronic states, and only rVV10 has long-range dispersion. Nothing relaxes, so it's more than a desorption energy.", "eV": {"r²SCAN": 7.16, "r²SCAN+rVV10": 7.56, "PBEsol": 8.77, "RPBE": 6.86}, "the_methods": "agree that it costs energy", "spread_eV": 1.92, "spread_%_of_r²SCAN's": 26.8, "moments_in_r²SCAN_μB": {"free Mo": 6, "the slab that is left": 0.0}}, "trials_in_r²SCAN": [{"kick_eV": 9.14, "outcome": "the Mo turned back", "after_fs": 255, "steps_calculated": 95, "highest_rise_Å": 4.27, "gained_by_changes_of_spin_state_eV": 0.03, "drift_of_the_total_energy_%_of_the_kick": 0.2}, {"kick_eV": 9.643, "outcome": "Mo leaves", "after_fs": 233, "steps_calculated": 88, "highest_rise_Å": 5.02, "kinetic_energy_along_the_normal_eV": 0.35, "binding_that_remains_eV": 0.11, "spare_eV": 0.23, "gained_by_changes_of_spin_state_eV": 0.03, "drift_of_the_total_energy_%_of_the_kick": 0.2}, {"kick_eV": 10.32, "outcome": "Mo leaves", "after_fs": 191, "steps_calculated": 74, "highest_rise_Å": 5.2, "kinetic_energy_along_the_normal_eV": 1.35, "binding_that_remains_eV": 0.1, "spare_eV": 1.23, "gained_by_changes_of_spin_state_eV": 0.03, "drift_of_the_total_energy_%_of_the_kick": 0.1}], "the_slowest_flight_that_left": {"about": "In r²SCAN, after the kick of 9.643 eV. The rise, the kinetic energy and the pull are along the normal, for the centre of mass of the kicked atoms with any ligands that hung on them, less any that have broken away. Their moment is that within the PAW spheres, which hold only part of it.", "columns": ["fs", "rise_Å", "kinetic_energy_eV", "the_cell's_potential_energy_eV", "pull_back_eV_per_Å", "moment_μB"], "rows": [[13.41, 0.58, 8.7, 0.94, 2.5, 0.0], [24.42, 1.03, 7.77, 1.83, 1.92, 2.15], [38.48, 1.56, 6.73, 2.83, 1.99, 3.13], [51.09, 2.01, 5.73, 3.7, 2.44, 3.52], [67.62, 2.54, 4.37, 4.85, 2.69, 3.8], [87.27, 3.07, 2.95, 6.01, 2.58, 4.0], [109.72, 3.55, 1.81, 6.98, 1.98, 4.26], [137.79, 4.02, 1.09, 7.72, 1.33, 4.4], [177.09, 4.51, 0.53, 7.94, 0.55, 4.5], [233.23, 5.02, 0.35, 7.99, 0.14, 4.55]], "hardest_pull_eV_per_Å": 2.7, "at_a_rise_of_Å": 2.62, "as_Mo_comes_clear": {"angle_from_the_normal_deg": 46, "kinetic_energy_of_its_sideways_motion_eV": 0.38, "kinetic_energy_of_the_slab_eV": 0.94, "largest_move_of_an_atom_of_the_slab_Å": 0.34}}, "least_energy_of_a_particle_that_could_give_the_kick": {"about": "By the kinematics of one elastic head-on collision, from the r²SCAN threshold. They hold only for one direct hit from behind the atom, as by an electron that has crossed a thin foil, and aren't thresholds for a plasma's ions.", "an_ion_eV": {"He": 61.1, "Ne": 16.4, "Ar": 11.3, "Kr": 9.43, "Xe": 9.62}, "an_electron_keV": 314.0}, "tests_of_the_method": {"The frozen removal energy in r²SCAN on a shifted 4×4 mesh": {"eV": 7.18, "difference_eV": 0.02, "difference_%": 0.3}}, "structure": {"about": "In Å, with atoms counted from 0.", "cell": [[10.428, 0.0, 0.0], [-3.792, 8.044, 0.0], [0.0, 0.0, 24.0]], "symbols": ["Mo", "Mo", "Mo", "Mo", "Mo", "Mo", "Mo", "Mo", "Mo", "Mo", "Mo", "Mo", "Mo", "Mo", "Mo", "Mo", "Mo", "Mo", "Mo", "Mo", "Mo", "Mo", "Mo", "Mo", "Mo", "Mo", "Mo", "Mo", "Mo", "Mo", "Mo", "Mo", "Mo", "Mo", "Mo", "Mo", "Mo", "Mo", "Mo", "Mo", "Mo", "Mo", "Mo", "Mo", "Mo", "Mo", "Mo", "Mo", "Mo", "Mo", "Mo", "Mo", "Mo", "Mo", "Mo", "Mo", "Mo", "Mo", "Mo", "Mo", "N"], "positions": [[-0.474, 4.692, 2.0], [0.0, 7.373, 2.0], [1.422, 0.67, 2.0], [1.896, 3.352, 2.0], [2.37, 6.033, 2.0], [4.266, 2.011, 2.0], [4.74, 4.692, 2.0], [5.214, 7.373, 2.0], [6.636, 0.67, 2.0], [7.11, 3.352, 2.0], [-2.844, 6.033, 2.0], [-0.948, 2.011, 2.0], [0.948, 5.362, 4.223], [5.214, 0.0, 4.223], [2.844, 1.341, 4.223], [3.318, 4.022, 4.223], [3.792, 6.703, 4.223], [5.688, 2.681, 4.223], [6.162, 5.362, 4.223], [0.0, 0.0, 4.223], [8.058, 1.341, 4.223], [-1.896, 4.022, 4.223], [-1.422, 6.703, 4.223], [0.474, 2.681, 4.223], [2.365, 6.039, 6.438], [6.641, 0.672, 6.456], [4.269, 2.002, 6.434], [4.735, 4.69, 6.456], [5.218, 7.367, 6.439], [7.107, 3.361, 6.433], [-2.845, 6.032, 6.455], [1.423, 0.668, 6.453], [-0.95, 2.011, 6.441], [-0.475, 4.694, 6.452], [0.001, 7.374, 6.455], [1.898, 3.351, 6.441], [3.792, 6.703, 8.687], [8.024, 1.328, 8.643], [5.688, 2.681, 8.687], [6.176, 5.368, 8.685], [-0.01, 0.007, 8.705], [-1.891, 4.01, 8.709], [-1.422, 6.703, 8.709], [2.839, 1.352, 8.709], [0.474, 2.681, 8.666], [0.958, 5.356, 8.706], [5.2, -0.006, 8.685], [3.352, 4.035, 8.643], [5.214, 7.381, 10.791], [-0.967, 1.999, 10.86], [7.116, 3.342, 10.794], [-2.824, 6.042, 10.816], [1.428, 0.655, 10.867], [-0.481, 4.71, 10.866], [-0.018, 7.363, 10.816], [4.258, 2.021, 10.792], [1.915, 3.364, 10.86], [2.37, 6.026, 10.792], [6.665, 0.682, 10.784], [4.711, 4.68, 10.784], [0.482, 2.665, 11.969]], "held_atoms": [0, 1, 2, 3, 4, 5, 6, 7, 8, 9, 10, 11, 12, 13, 14, 15, 16, 17, 18, 19, 20, 21, 22, 23], "kicked_atoms": [52], "direction_of_the_kick": [0, 0, 1], "moves_of_over_0.2_Å_by_the_end_of_the_trial_at_9.643_eV": {"Mo 44": [0.06, -0.12, 0.26], "Mo 48": [-0.14, -0.13, 0.07], "Mo 49": [0.05, -0.22, 0.25], "Mo 51": [-0.13, -0.17, -0.07], "Mo 52": [-0.52, 1.09, 5.02], "Mo 55": [0.2, 0.03, 0.07], "Mo 56": [0.13, -0.21, 0.24]}}, "run_times": ["r²SCAN relaxation in VASP (61 atoms): 932 s on 32 vCPUs (Intel Xeon).", "single point in VASP (r²SCAN), 6 runs (60 to 61 atoms): 595 to 2,627 s each on 32 vCPUs (AMD EPYC, Intel Xeon).", "single points of a free atom or molecule in VASP, in several spin states (r²SCAN) (1 atoms): 260 s on 16 vCPUs (AMD EPYC).", "a leg of a r²SCAN trajectory in VASP, 9 runs (61 atoms): 1,621 to 5,781 s each on 32 vCPUs (AMD EPYC, Intel Xeon).", "single points in VASP (r²SCAN, r²SCAN+rVV10, PBEsol, RPBE), 2 runs (60 to 61 atoms): 338 to 398 s each on 32 vCPUs (AMD EPYC).", "single points of a free atom or molecule in VASP, in several spin states (r²SCAN, r²SCAN+rVV10, PBEsol, RPBE) (1 atoms): 277 s on 16 vCPUs (AMD EPYC).", "r²SCAN single point in VASP, with Bader's charges by critic2 (61 atoms): 345 s on 32 vCPUs (AMD EPYC)."]}